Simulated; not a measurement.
{"formula": "TiWB2", "space_group": "Pmc2_1", "property": "relaxed structure and formation energy", "method": {"name": "r²SCAN", "program": "our DFT code", "known_error": "On alloys and other crystals with few anions or none in our tests, it missed measured formation enthalpies by 0.05 eV per atom and volumes by 1.5% on average. Its competing phases and elements may have used any of our builds. Put on one zero, their energies agreed within 0.13 meV per atom in nine of ten, but about one magnetic run in fifty ended in another state."}, "notes": ["A learned potential took the relaxation's first steps, and DFT finished it. No distortion of lower symmetry was looked for, except any that an order of spins or orbitals brings, so the crystal may be unstable against one.", "The values with spin–orbit coupling rest on a further run, with no atom moved. All the others leave it out. In our tests on six compounds, our DFT code and VASP differed by 0.01 eV per atom on average in the coupling's effect on the formation energy.", "The hull is built from a list of measured and predicted phases of these elements, in the same method. Most of those were relaxed by a learned potential and then loosely by DFT, which in a few left the potential's cell as it was.", "In our tests the cohesive energies of 22 transition metals missed by 0.4 eV per atom on average, and a compound carries its elements' errors in proportion.", "The states at the Fermi level are averaged over about 0.1 eV.", "A label such as B1 counts that element's sites, in the structure's order.", "The formation energy is relative to ω-Ti (lower in r²SCAN than its usual form), bcc W and α-rhombohedral B."], "structure": {"cell": {"a": 3.082, "b": 4.502, "c": 5.913}, "sites": [["Ti", "2a", 0, 0.1303, 0], ["W", "2b", 0.5, 0.3736, 0.3482], ["B", "2a", 0, 0.3508, 0.6406], ["B", "2b", 0.5, 0.1415, 0.7058]], "relaxed_in": "r²SCAN", "before_relaxation": {"source": "a calculated one from the Alexandria database", "space_group": "Pmc2_1", "cell": {"a": 3.095, "b": 4.521, "c": 5.942}, "sites": [["Ti", "2a", 0, 0.1302, 0], ["W", "2b", 0.5, 0.3736, 0.3485], ["B", "2a", 0, 0.3501, 0.6413], ["B", "2b", 0.5, 0.1412, 0.7057]]}}, "values": {"formation_energy_eV_per_atom": -0.819, "energy_above_hull_meV_per_atom": 17, "cohesive_energy_eV_per_atom": 7.08, "band_gap_eV": 0.0, "states_at_fermi_level_per_eV_per_atom": 0.16, "unenhanced_sommerfeld_coefficient_mJ_per_K2_per_mol_of_atoms": 0.38, "density_g_per_cm3": 10.25, "volume_Å3_per_atom": 10.26, "magnetic_order": "none", "formation_energy_with_spin_orbit_eV_per_atom": -0.807, "band_gap_with_spin_orbit_eV": 0.0, "states_at_fermi_level_with_spin_orbit_per_eV_per_atom": 0.16, "dimensions_of_bonding": 3, "is_polar": true, "nearest_neighbours_Å": {"B–B": 1.85, "Ti–B": 2.31, "W–B": 2.32}, "neighbours": {"Ti": "7 B at 2.31 to 2.48 Å, 6 W (2 at 2.80, 2 at 2.86 and 2 at 2.89 Å) and 4 Ti (2 at 3.08 and 2 at 3.18 Å)", "W": "7 B at 2.32 to 2.47 Å, 6 Ti (2 at 2.80, 2 at 2.86 and 2 at 2.89 Å) and 4 W (2 at 3.08 and 2 at 3.17 Å)", "B1": "2 B at 1.85 Å (113° apart), 4 W (2 at 2.32 and 2 at 2.33 Å) and 3 Ti (1 at 2.32, 1 at 2.35 and 1 at 2.48 Å)", "B2": "2 B at 1.85 Å (113° apart), 4 Ti (2 at 2.31 and 2 at 2.32 Å) and 3 W (1 at 2.34, 1 at 2.36 and 1 at 2.47 Å)"}, "lowest_mixture_of_other_formulas": [{"formula": "TiB2", "space_group": "P6/mmm", "share_of_atoms": 0.75, "formation_energy_eV_per_atom": -1.115, "structure_is_from": "the Materials Project"}, {"formula": "W", "share_of_atoms": 0.25}], "energy_above_that_mixture_meV_per_atom": 17}, "notes_on_the_results": {"notes": ["Another structure of this formula, one from the Materials Project in space group Amm2, lies 6 meV per atom below the crystal. That structure has a formation energy of −0.825 eV per atom and 10.2 Å³ per atom, and is listed with 4 atoms in its primitive cell. On its own mesh of k-points, that structure's gap is zero in r²SCAN.", "No lower state came from starting with parallel spins.", "Its electrons could fill whole bands, but these overlap the next by at least 1.20 eV."]}, "run_times": {"relaxation_and_ground_state": ["The learned potential PET-MAD, first guess at the structure, which DFT may not use (8 atoms): 10 s on 4 vCPUs (AMD EPYC).", "Our DFT code, r²SCAN single point, 5 runs (8 atoms): from 11 s (108 k-points, spin-polarised) to 25 s (1,056 k-points) on 4 vCPUs (Intel Xeon), summing to 83 s.", "Our DFT code, r²SCAN relaxation, 2 runs (8 atoms): 7 s (1,056 k-points, 3 steps) and 8 s (432 k-points, 6 steps) on 16 vCPUs.", "Our DFT code, r²SCAN single point with band energies (8 atoms, 540 k-points, bands at 420 k-points): 7 s on 16 vCPUs (AMD EPYC).", "Our DFT code, r²SCAN single point with density of states (8 atoms, 256 k-points, 2,048-point k-mesh for the density of states): 21 s on 4 vCPUs (Intel Xeon).", "Our DFT code, r²SCAN+SOC single point with density of states (8 atoms, 256 k-points, 2,048-point k-mesh for the density of states): 31 s on 16 vCPUs (Intel Xeon).", "Together these used 22 vCPU-minutes."]}}